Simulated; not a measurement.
{"formula": "InF3", "space_group": "Pnma", "property": "effective masses", "method": {"name": "r²SCAN without spin–orbit coupling or phonons, as the bare bands' conductivity masses, averaged over each edge's carriers at 300 K", "program": "The DFT code and BoltzTraP2 26.3.1", "known_error": "We have no test on bands as narrow as its holes', whose masses depend strongly on the functional, and whose real carriers often hop as small polarons, while in our tests the electrons' masses of 12 semiconductors were 8% off HSE06's."}, "notes": ["A carrier's mass is the harmonic mean over directions.", "The distance to the next band is the least at one k-point, among the states within 0.1 eV of the edge.", "Values are capped at 50 mₑ. A heavier mass is only rough, and the interpolation's noise can make it far too light.", "Coordinates of k are in the reciprocal axes of the conventional cell.", "The remaining notes are on the crystal's structure and ground state.", "The gap of a halide in r²SCAN is typically 25 to 35% too narrow, by our tests."], "structure": {"cell": {"a": 5.641, "b": 6.826, "c": 4.752}, "sites": [["In", "4c", 0.1319, 0.25, 0.0384], ["F", "4c", 0.4612, 0.25, 0.8524], ["F", "8d", 0.1604, 0.5688, 0.8324]], "relaxed_in": "r²SCAN", "starting_structure": "a calculated one from the Open Quantum Materials Database"}, "values": {"electron_mass_mₑ": 0.4, "electron_density_of_states_mass_mₑ": 0.4, "effective_density_of_conduction_states_at_300_K_per_cm3": 6.2e+18, "conduction_bottom_at": "Γ", "distance_to_the_next_conduction_band_eV": 2.99, "hole_mass_mₑ": 4.8, "hole_masses_by_direction_mₑ": {"along b": 1.8, "along c": 26, "along a": "over 50"}, "hole_density_of_states_mass_mₑ": 18, "effective_density_of_valence_states_at_300_K_per_cm3": 1.9e+21, "valence_top_at": "near k = (0, 0, 0.26)", "distance_to_the_next_valence_band_eV": 0.0}, "ground_state": {"method": "r²SCAN", "program": "dft", "energy_above_hull_meV_per_atom": 20, "magnetic_order": "none"}, "notes_on_the_results": {"notes": ["The valence band comes within 0.02 eV of its top at Γ too.", "Holes, whose edge lies at a point near k = (0, 0, 0.26): 1.75 mₑ along b, 26.5 along c and 76 along a, with a harmonic mean of 4.83. Their band comes within 0.02 eV of that edge at Γ, where the gap counts as direct. Their density-of-states mass, with all bands and valleys, is 17.9 mₑ. At the edge's own wavevector, the next band lies 0.05 eV lower. Among the states within 0.1 eV of the edge, that vertical distance falls to zero.", "The remaining notes are on the crystal's structure and ground state.", "The crystal lies 20 meV per atom above another structure of this formula, a measured one (COD 1535574) in space group R-3c."]}, "run_times": {"this_property": ["r²SCAN single point with band energies, 3 runs (16 atoms, 48 k-points): from 9 s (bands at 1 k-point) to 18 s (bands at 60 k-points) on 4 vCPUs (Intel Xeon), summing to 43 s.", "r²SCAN single point with band energies, 4 runs (16 atoms, 48 k-points): from 10 s (bands at 249 k-points) to 23 s (bands at 320 k-points) on 16 vCPUs (Intel Xeon), summing to 62 s.", "BoltzTraP2, band interpolation and Boltzmann transport (16 atoms, 9 bands, 597 irreducible k-points): 35 s on 4 vCPUs (AMD EPYC).", "Together these used 22 vCPU-minutes."]}}